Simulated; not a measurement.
{"formula": "Ba2LaInS5", "space_group": "Cmc2_1", "property": "band gap under pressure", "method": {"name": "r²SCAN+rVV10, from cells of slightly less and more volume with the shape and atoms relaxed, at 0 K", "program": "dft", "known_error": "In our tests of r²SCAN on nine mostly stiff crystals without moments, the gap's dE/d ln V was on average 1.0 eV from the measured one and its dE/dP 7 meV per GPa, though a soft crystal's error per GPa can be many times that."}, "notes": ["The remaining notes are on the crystal's structure and ground state.", "The gap in r²SCAN+rVV10 is typically 20 to 30% too narrow, by our tests."], "caution": "Some of these results are doubtful; see the notes after them.", "structure": {"cell": {"a": 4.232, "b": 18.173, "c": 12.894}, "sites": [["Ba", "4a", 0, 0.1118, 0], ["Ba", "4a", 0, 0.1312, 0.3706], ["La", "4a", 0, 0.2122, 0.6669], ["In", "4a", 0, 0.4569, 0.2416], ["S", "4a", 0, 0.0461, 0.6359], ["S", "4a", 0, 0.2882, 0.0197], ["S", "4a", 0, 0.3214, 0.3154], ["S", "4a", 0, 0.365, 0.6831], ["S", "4a", 0, 0.493, 0.9148]], "relaxed_in": "r²SCAN+rVV10", "starting_structure": "a calculated one from the Alexandria database"}, "values": {"gap_slope_with_pressure_meV_per_GPa": null, "gap_slope_with_log_volume_eV": null, "least_direct_gap_slope_with_log_volume_eV": null, "hydrostatic_bulk_modulus_GPa": null}, "ground_state": {"method": "r²SCAN+rVV10", "program": "dft", "energy_above_hull_meV_per_atom": 24, "band_gap_eV": 1.97, "magnetic_order": "none"}, "notes_on_the_results": {"notes": ["Under pressure the cell's shape doesn't follow smoothly, so the numbers that follow may be far off, and don't count as results. With 2% less and more volume (steps of 0.02 in ln V), and the shape and atoms relaxed, the pressure changes by +0.86 and −0.79 GPa, which is a bulk modulus of 41.2 GPa. Each 1% of volume changes a by 0.22%, b by 0.91% and c by −0.13%. The r²SCAN+rVV10 gap changes by −33 meV when squeezed and by −4 meV when stretched. Those make no single slope. The squeezed side alone gives a dE/d ln V of 1.64 eV and the stretched side −0.18, and neither counts as a result. The least direct gap changes by −33 meV when squeezed and by −4 meV when stretched. Those make no single slope. The squeezed side alone gives a dE/d ln V of 1.64 eV and the stretched side −0.18, and neither counts as a result.", "A small strain leads to a lower energy, so the structure may be unstable, and these results are for it with its symmetry kept."]}, "run_times": {"this_property": ["r²SCAN+rVV10 relaxation in a fixed cell, 8 runs (18 atoms, 80 k-points): from 38 s (4 steps) to 1.8 min (10 steps) on 16 vCPUs (AMD EPYC), summing to 8.0 min.", "r²SCAN+rVV10 single point with band energies, 3 runs (18 atoms, 20 k-points): from 16 s (bands at 21 k-points) to 28 s (bands at 54 k-points) on 16 vCPUs (AMD EPYC), summing to 69 s.", "Together these used 2.4 vCPU-hours."]}}